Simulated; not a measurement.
{"formula": "C9H27Si3Sn", "space_group": "R32", "property": "orbital make-up of the electronic states", "method": {"name": "r²SCAN+rVV10, with Löwdin's projections of the states", "program": "our DFT code", "known_error": "In our tests on 61 crystals, our DFT code and VASP agreed within 0.05 eV on a centre and 1 point on a share nine times in ten, but another choice of orbitals often changes a share by 10 to 60% of itself, and typically moves a centre by 0.1 eV, or by 0.3 for an early metal's d and 0.7 for a metal's p."}, "notes": ["Our DFT code projects the states on free atoms' orbitals, made orthogonal by Löwdin's method, and our own script averages over energy, so counts and shares are approximate.", "A shell's centre is the mean energy of the middle 80% of its filled states, over all its element's atoms, and its marks are the means around their 10% and 90% points. Its count includes its share of the bonds, so a formally empty shell has one too.", "The shares of the highest filled and the lowest empty state are means over any states that are degenerate with them. Those within 0.3 eV can differ, since a flatter band nearby can outweigh that state.", "These states are calculated without spin–orbit coupling, which would split Sn 5p.", "The remaining notes are on the crystal's structure and ground state.", "In a crystal of molecules, the gap in r²SCAN+rVV10 was typically 35 to 45% narrower than by G₀W₀ in our tests."], "caution": "Some of these results are doubtful; see the notes after them.", "values": {"filled_shells": {"Sn 5s": {"electrons_per_atom": 1.3, "centre_eV": -6.21, "lower_mark_eV": -8.0, "upper_mark_eV": -3.8}, "Sn 5p": {"electrons_per_atom": 2.8, "centre_eV": -0.95, "lower_mark_eV": -5.8, "upper_mark_eV": -0.1}, "Si 3p": {"electrons_per_atom": 2.1, "centre_eV": null, "lower_mark_eV": null, "upper_mark_eV": -0.3}, "C 2p": {"electrons_per_atom": 3.7, "centre_eV": -4.31, "lower_mark_eV": -5.8, "upper_mark_eV": -2.1}, "H 1s": {"electrons_per_atom": 0.6, "centre_eV": -4.7, "lower_mark_eV": -5.6, "upper_mark_eV": -3.1}}, "shares_within_0.3_eV_of_the_valence_band_top_percent": {"Sn 5p": 39, "Si 3p": 34, "C 2p": 14, "H 1s": 7, "the rest": 6}, "shares_within_0.3_eV_of_the_conduction_band_bottom_percent": {"H 1s": 26, "Sn 5p": 18, "Sn 5s": 11, "Si 3p": 9, "C 2p": 3, "the rest": 34}, "shares_of_the_highest_filled_state_percent": {"Si 3p": 37, "Sn 5p": 35, "C 2p": 15, "H 1s": 7, "the rest": 5}, "shares_of_the_lowest_empty_state_percent": {"H 1s": 47, "C 2p": 2, "Si 3p": 1, "Sn 5s": 1, "Sn 5p": 1, "the rest": 49}}, "structure": {"cell": {"a": 16.43, "c": 11.733}, "sites": [["Sn", "6c", 0, 0, 0.1195], ["Si", "18f", 0.0812, 0.1665, 0.2083], ["C", "18f", -0.003, 0.2159, 0.8053], ["C", "18f", 0.0562, 0.8997, 0.3645], ["C", "18f", 0.0841, 0.616, 0.81], ["H", "18f", -0.0164, 0.8446, 0.3794], ["H", "18f", 0.0374, 0.2901, 0.23], ["H", "18f", 0.0195, 0.5875, 0.8605], ["H", "18f", 0.0667, 0.9635, 0.4067], ["H", "18f", 0.0147, 0.238, 0.8939], ["H", "18f", -0.0256, 0.756, 0.1412], ["H", "18f", 0.0766, 0.8081, 0.0562], ["H", "18f", 0.0631, 0.2404, 0.7591], ["H", "18f", 0.1019, 0.8782, 0.4068]], "relaxed_in": "r²SCAN+rVV10", "starting_structure": "a measured one from the Crystallography Open Database"}, "ground_state": {"method": "r²SCAN+rVV10", "program": "our DFT code", "energy_above_hull_meV_per_atom": 64, "magnetic_order": "none"}, "notes_on_the_results": {"notes": ["Part of Si 3p lies far down, among the s bands, which pull its lower mark down to −11.7 eV, and can pull its centre too, which comes out at −3.61 eV, so neither is given as a value.", "Energies are from the valence-band top, and states are counted down to −12 eV, or −17 for Sn 5s, Sn 5p, Si 3p and C 2p. A shell may have gaps between its marks, so its centre is a mean and needn't be a level. Weight in a distant band can pull a mark far out, and the centre too.", "The rest of the states lies in shells that aren't named, such as most elements' outer s, or in no orbital, as between the atoms. At the lowest empty state it is so large that the named shells are a poor description.", "The remaining notes are on the crystal's structure and ground state.", "The crystal's relaxation moved far from the starting structure."]}, "run_times": {"this_property": ["Our DFT code, r²SCAN+rVV10 single point with density of states (80 atoms, 3×3×3 k-mesh, 6×6×6 k-mesh for the density of states): 2.7 min on 16 vCPUs (Intel Xeon)."]}}